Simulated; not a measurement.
{"defect": "Si in place of Ga", "passivant": "H", "place": "4.2 Å into the amorphous InGaZnO₄ from interface 1, amorphous InGaZnO₄ under amorphous SiO₂", "stack": "amorphous SiO₂ on amorphous InGaZnO₄ (model 2)", "series": ["H beside an impurity on one Ga site of amorphous InGaZnO₄ (at Ga19) in a stack of amorphous SiO₂ on amorphous InGaZnO₄ (model 2), by the impurity"], "model": "The clean cell has 245 atoms and is 11.0 × 11.0 Å in the plane. It repeats 14 Å of amorphous InGaZnO₄ and 13 Å of amorphous SiO₂, with no vacuum. The periodic stack has 14 Å of amorphous InGaZnO₄ and 13 Å of amorphous SiO₂, with two abrupt interfaces and no hydrogen. Both glasses were melted and quenched together, with walls to keep their cations from mixing, on the learned potential NEP89, and then annealed on the learned potential PET-MAD, while a restraint kept the layers from polarising along the normal. This one was chosen from 8 that r²SCAN relaxed, by their energies, gaps, built-in fields and odd coordinations. r²SCAN aged it by keeping whichever of 280 local disturbances lowered it, and relaxed its atoms and its period at a fixed area. It is one model of many possible local structures.", "method": "Plane-wave PAW DFT in our DFT code, with waves that fade out about a cutoff of 510 eV and end at 561, the one k-point (¼, ¼, ¼) and 0.01 eV of Gaussian smearing. The meta-GGA r²SCAN and the screened hybrid HSE06 each relaxed all the atoms, at a fixed lattice. The learned potential PET-MAD, which knows no charge, relaxed 48 starts of the bare defect and 82 with the passivant, and proposed their forms. Rough neutral single points, and then the relaxed states' orbitals, suggested which charges could be stable with the Fermi level between about -0.3 and 2.9 eV on HSE06's scale below. No charge past ±4 was tried, nor past ±2 in a cell that differs from the clean one only by an O atom or an added H. r²SCAN relaxed the likeliest forms, and any that were built by rule, with the charge +1 or 0 when bare and +2 or 0 with the passivant. In each charge that the bare defect or the passivated one held, it also relaxed any new form among the lowest two that another learned potential found from those forms and 32 or more distortions. For the bare and the passivated defect that search had two rounds, whose starts and forms are counted together, repeats included. The second had more and other distortions, and handed up to twice as many forms to r²SCAN. HSE06 relaxed the lowest of them, and further starts. Each charge's lowest state was then solved again with a free spin and a search for lower electronic states. A charge counts only if it stays at the defect, and its periodic images are removed by this study's own solution of Komsa and Pasquarello's model for layered dielectrics. The single points are only of the charges that HSE06 holds. So small a cell can't show a shallow level. A layer's band edges are calculated apart, in the same functional on a k-mesh, and lined up by the potential at its inner atoms. They are the bulk material's, and lack a thin layer's confinement, though a monolayer's are those of the lone sheet. A crystal's have r²SCAN's shift from spin–orbit coupling, which nothing else has, and a glass's lie in the tails of its bands. No energy has vibrations or temperature.", "known_errors": "Against 10 measured activation energies of H₂'s reaction with dangling bonds and of the H's loss, with zero-point terms, HSE06 was 0.35 eV off on average (16% of their size). That missed our marks, but beat predicting no change between like cases. The others' mean misses were: HISS 0.36 eV (17%), r²SCAN 0.39 eV (18%). At the Si and Ge of a channel, its barriers counted from H₂ in the gas were on average 0.33 eV too low (21%), and its energies to free an H atom 0.48 eV too high (18%). Some of the measured barriers count from H₂ dissolved in the oxide, which could move that first error by 0.1 eV (6%) either way. Those are all in Si, SiGe, SiC or SiO₂, and no other material's, passivant's or step's energy was checked. r²SCAN's anharmonic X–H stretches were on average 2.6% from 12 measured ones, some of them on free surfaces. That failed our check, as it did no better between like cases than predicting no change. Against 10 measured levels of dangling bonds at Si and SiC under SiO₂, HSE06 was 0.58 eV off on average (28% of the gap). That failed our check, as it did no better between like cases than predicting no change. On Si its +1/0 levels were on average 0.31 eV too low (28%), and its 0/−1 levels 0.13 eV too high (12%). On SiC those of a C adatom over a second-layer C, which may not be the measured centre, were 2.01 eV too high (62%). Against 46 measured levels of main-group defects in bulk crystals, placed in the middle of such stacks' channels, HSE06 gave a value for 43, and was 0.13 eV off on average (7% of the gap). That missed our marks, but beat predicting no change between like cases. Against 24 measured levels of transition metals placed likewise, HSE06 was 0.18 eV off on average (13% of the gap). That passed our check. Against 9 measured levels in insulators, which are less surely assigned, HSE06 gave a value for 7, and was 0.54 eV off on average (8% of the insulator's calculated gap), mostly too low. That missed our marks, but beat predicting no change between like cases. Against 36 measured valence offsets at insulators, HSE06 was 0.73 eV off on average (36% of their size), mostly too low. That missed our marks, but beat predicting no change between like cases. HSE06's isotropic hyperfine couplings were a median of 22% from 9 measured ones. That missed our marks, but beat predicting no change between like cases. This stack's HSE06 barrier for holes from amorphous InGaZnO₄ into amorphous SiO₂, as a mean over its interfaces, is 0.48 eV (30%) under one laboratory's measurement. A 4×4 k-mesh moved r²SCAN's formation energies of seven defects by up to 0.03 eV (about 1%) in a stack on Si that is 12 Å wide, and a Si vacancy's by 0.18 eV (about 5%) in one of 11 Å. The search for forms had one round unless the method says two, and it can miss a lower one, above all in a glass. After one round, a harder search put some charge over 0.1 eV lower in r²SCAN in 18 of 70 random defects, by 0.55 eV on average (19% of those formation energies) and up to 1.3. After two, a third round did so in 8 of 50 others, by 0.47 eV on average (23% of those formation energies) and up to 1.0. A state with fewer than two unpaired electrons had our DFT code's light search for lower electronic states, and its standard one lowered none of 180 such states. In 139 defects, VASP's r²SCAN levels on the same structures differed by 0.02 eV on average (0.8% of the first layer's HSE06 gap). In 73 cases drawn at random, a wider search from another seed found a passivated form over 0.1 eV lower in r²SCAN for 21, by up to 3.44 eV (74% of its binding energy). In 69 cases, VASP's r²SCAN binding energy on the same structures differed by 0.03 eV on average (0.5%).", "notes": ["The lone interstitial: In HSE06's charge +1 it brings the new bonds Ga7–O228, Zn46–O88, Zn48–O63 and O111–H246.", "Bare: None of the other charges that were tried gave HSE06 a deep level in that range. This cell can't show a shallow level.", "With the passivant: Other charges were tried only in r²SCAN, which gave none that HSE06 took up. This cell can't show a shallow level."], "conventions": "Edges, levels and orbitals count from each functional's own valence edge of amorphous InGaZnO₄, where that layer comes nearest to the bare defect, though a lone interstitial inside that layer counts from the edge at its own place. A built-in field makes that edge vary with depth, which moves any energy that changes the charge. A binding energy is what it takes to remove the passivant, and a reaction energy is negative where passivation gives energy off. An energy at an edge or at mid-gap has the Fermi level there in amorphous InGaZnO₄, and each defect in its lowest held charge. Atoms keep their numbers in the clean stack, added ones follow those, and z runs across the layers. Each near atom is at its periodic image nearest the defect, so a bond may cross the cell's edge. An IAO charge is an atom's charge in our DFT code's intrinsic atomic orbitals.", "band_edges_eV": {"HSE06": {"amorphous InGaZnO₄": {"valence": 0.0, "conduction": 2.62}, "amorphous SiO₂": {"valence": -1.45, "conduction": 6.02}}, "HISS": {"amorphous InGaZnO₄": {"valence": 0.0, "conduction": 3.55}, "amorphous SiO₂": {"valence": -1.62, "conduction": 6.92}}, "TASK": {"amorphous InGaZnO₄": {"valence": 0.0, "conduction": 2.47}, "amorphous SiO₂": {"valence": -1.69, "conduction": 6.81}}, "r²SCAN": {"amorphous InGaZnO₄": {"valence": 0.0, "conduction": 1.51}, "amorphous SiO₂": {"valence": -1.44, "conduction": 4.92}}}, "binding_energy_eV": {"against a free H atom": {"at the valence edge": {"HSE06": 5.03, "HISS": 5.64, "r²SCAN": 4.09}, "at mid-gap": {"HSE06": 3.72, "HISS": 3.86, "r²SCAN": 3.34}, "at the conduction edge": {"HSE06": 2.41, "HISS": 2.08, "r²SCAN": 2.58}}, "against interstitial H, as found at one place 5.0 Å into the amorphous InGaZnO₄": {"at the valence edge, where HSE06 gives that the charge +1": {"HSE06": -0.16, "r²SCAN": -0.24}, "at mid-gap, where HSE06 gives that the charge +1": {"HSE06": -0.16, "r²SCAN": -0.24}, "at the conduction edge, where HSE06 gives that the charge +1": {"HSE06": -0.16, "r²SCAN": -0.24}}}, "reaction_energy_at_mid-gap_eV": {"exchanging atoms with H₂ molecules": {"HSE06": -1.45, "HISS": -1.6, "r²SCAN": -1.01}}, "effect on the gap of amorphous InGaZnO₄": {"bare, it has the charge +1 across the gap, as a fixed charge or an ionised donor; with the passivant, it has the charge +2 across the gap, as a fixed charge or an ionised donor": ["HSE06", "HISS", "r²SCAN"]}, "lowest_held_charges_as_the_Fermi_level_rises_through_that_gap": {"bare": {"HSE06": ["+1"], "HISS": ["+1"], "TASK": ["+1"], "r²SCAN": ["+1"]}, "passivated": {"HSE06": ["+2"], "HISS": ["+2"], "r²SCAN": ["+2"]}}, "charge_transition_levels_eV": {"bare": "No deep level was found.", "passivated": "No deep level was found."}, "agreement_of_the_functionals": {"spread_of_the_binding_energy_at_mid-gap": "0.52 eV, or 14% of HSE06's binding energy", "all_give_the_reaction_with_the_elements_one_sign": true, "all_give_one_effect_on_the_gap": true}, "bare_at_mid-gap_in_HSE06": [{"charge": "+1", "net_spin_moment_mu_B": 0, "atoms": [{"atom": "Si246", "bonds_angstrom": {"O107": 1.629, "O127": 1.643, "O106": 1.645, "O202": 1.653}, "bond_angles_degrees": [103.4, 103.9, 108.3, 112.8, 112.8, 115.8], "iao_charge": 1.73}], "new_bonds_angstrom": {"O106–Si246": 1.65, "O107–Si246": 1.63, "O127–Si246": 1.64, "O202–Si246": 1.65}, "largest_move_of_a_host_atom_angstrom": {"within 5 Å": 0.31, "beyond": 0.16}, "included_correction_for_periodic_images_eV": 0.02}], "passivated_in_HSE06": [{"charge": "+2", "net_spin_moment_mu_B": 0, "atoms": [{"atom": "Si246", "bonds_angstrom": {"O107": 1.632, "O202": 1.641, "O106": 1.645, "O127": 1.645}, "bond_angles_degrees": [104.1, 104.7, 107.9, 111.4, 113.3, 115.6], "iao_charge": 1.72}, {"atom": "H247", "bonds_angstrom": {"O215": 0.959}, "iao_charge": 0.38}, {"atom": "Ga8", "bonds_angstrom": {"O70": 1.841, "O69": 1.865, "O85": 1.869, "O188": 1.91}, "bond_angles_degrees": [89.2, 91.5, 101.7, 110.0, 122.2, 141.9], "iao_charge": 1.02, "iao_charge_in_the_clean_stack": 1.0}, {"atom": "O238", "bonds_angstrom": {"Zn60": 1.944, "Zn57": 1.989, "In27": 2.02}, "bond_angles_degrees": [96.2, 115.5, 125.7], "iao_charge": -1.11, "iao_charge_in_the_clean_stack": -1.06}, {"atom": "In30", "bonds_angstrom": {"O245": 2.034, "O222": 2.064, "O105": 2.141, "O111": 2.153, "O212": 2.232}, "iao_charge": 1.23, "iao_charge_in_the_clean_stack": 1.23}, {"atom": "O191", "bonds_angstrom": {"Ga11": 1.907, "Ga17": 1.922, "Ga15": 1.967}, "bond_angles_degrees": [100.4, 103.2, 139.1], "iao_charge": -0.78, "iao_charge_in_the_clean_stack": -0.77}, {"atom": "O215", "bonds_angstrom": {"H247": 0.959, "Zn55": 1.893, "In40": 2.078}, "bond_angles_degrees": [103.1, 111.1, 126.8], "iao_charge": -0.87, "iao_charge_in_the_clean_stack": -0.98}], "new_bonds_angstrom": {"In30–O111": 2.15, "In30–O212": 2.23, "O106–Si246": 1.64, "O107–Si246": 1.63, "O127–Si246": 1.64, "O202–Si246": 1.64, "O215–H247": 0.96}, "broken_bonds_angstrom": {"Ga8–O238": 2.67, "In30–O191": 3.18, "In30–O215": 3.45}, "largest_move_of_a_host_atom_angstrom": {"within 5 Å": 1.24, "beyond": 0.21}, "included_correction_for_periodic_images_eV": 0.12, "near_atoms_angstrom": {"O202": [-0.93, -0.94, -0.01], "H247": [-0.4, 1.89, -0.11], "Si246": [0.4, -1.89, 0.11], "O127": [1.72, -1.28, -0.66], "Ga17": [-1.72, 0.34, 1.41], "O215": [0.29, 2.13, -0.73], "O78": [-0.1, 1.13, 2.05], "Zn55": [0.18, 1.09, -2.31], "O106": [0.73, -1.92, 1.72], "Ga15": [-2.36, -0.7, -1.38], "O191": [-2.79, 0.75, -0.13], "In40": [1.95, 2.37, 0.49], "O107": [0.16, -3.35, -0.59], "In34": [-0.92, 2.88, 2.99], "O82": [0.84, 3.9, 1.52], "O222": [-1.87, 3.9, 1.36], "O126": [-1.7, -4.1, 1.1], "Zn44": [1.59, -3.3, 2.84], "Zn60": [0.81, -3.93, -2.38], "In30": [-2.67, 3.9, -0.54], "Ga11": [-4.62, 1.06, -0.57], "O245": [-2.66, 3.27, -2.47], "O105": [-1.03, 5.17, -1.08], "O212": [-4.55, 2.99, 0.22], "In27": [-0.98, 4.36, -3.19], "Zn57": [2.51, 4.7, -2.53], "O238": [0.78, 5.35, -3.27], "O111": [-3.74, -5.24, -0.69], "O69": [1.04, 3.55, -5.95], "O85": [3.25, -5.35, -4.17], "Ga8": [2.15, 4.99, -5.53], "O70": [1.3, -4.62, -6.38], "O188": [3.67, 4.1, -6.28]}}], "hydrogen's_vibrations_in_r²SCAN": {"charge": "+2", "stretches_with_only_that_bond's_atoms_moving_per_cm": [{"bond": "O215–H247", "length_angstrom": 0.964, "with_H": {"harmonic": 3766, "anharmonic_fundamental": 3588}, "with_D": {"harmonic": 2742, "anharmonic_fundamental": 2647}}], "harmonic_modes_of_its_H_with_all_other_atoms_held_per_cm": [486, 797, 3659], "their_zero_point_energy_eV": {"H": 0.306, "D": 0.217}}, "higher_forms_with_the_passivant": {"charge +2": {"r²SCAN": [{"eV_higher": 0.44, "net_spin_moment_mu_B": 0, "new_bonds_angstrom": {"Zn60–O66": 2.02, "O106–Si246": 1.63, "O107–Si246": 1.68, "O107–H247": 1.04, "O127–Si246": 1.64, "O202–Si246": 1.64}, "broken_bonds_angstrom": {"In32–O107": 2.72, "Zn48–O107": 2.56, "Zn60–O96": 2.47, "Zn60–O107": 2.34}}, {"eV_higher": 0.49, "net_spin_moment_mu_B": 0, "new_bonds_angstrom": {"O106–Si246": 1.63, "O107–Si246": 1.6, "O126–Si246": 1.7, "O127–H247": 0.98, "O202–Si246": 1.64}, "broken_bonds_angstrom": {"Ga8–O238": 2.64, "In32–O107": 2.81, "Zn45–O63": 2.65, "Zn48–O107": 2.72, "Zn48–O126": 2.33}}, {"eV_higher": 0.53, "net_spin_moment_mu_B": 0, "new_bonds_angstrom": {"Ga12–O109": 1.93, "Zn53–O92": 2.17, "Zn59–O89": 2.09, "Zn59–O131": 2.11, "O106–Si246": 1.65, "O107–Si246": 1.62, "O122–H247": 1.01, "O127–Si246": 1.63, "O202–Si246": 1.67}, "broken_bonds_angstrom": {"Ga12–O127": 2.54, "In25–O109": 2.67, "In32–O107": 2.63, "Zn53–O73": 3.57, "Zn59–O86": 3.1, "Zn59–O109": 2.78}}, {"eV_higher": 0.74, "net_spin_moment_mu_B": 0, "new_bonds_angstrom": {"O106–Si246": 1.62, "O107–Si246": 1.62, "O127–Si246": 1.63, "O202–Si246": 1.7, "O202–H247": 1.02}, "broken_bonds_angstrom": {"Ga8–O238": 2.5, "Ga17–O202": 2.4, "In34–O82": 2.76, "Zn45–O63": 2.73, "Zn58–O113": 2.92}}, {"eV_higher": 0.8, "net_spin_moment_mu_B": 0, "new_bonds_angstrom": {"O106–Si246": 1.63, "O107–Si246": 1.61, "O127–Si246": 1.7, "O127–H247": 0.97, "O202–Si246": 1.65}, "broken_bonds_angstrom": {"Ga3–O127": 2.39, "Ga8–O238": 2.55, "Ga12–O127": 2.47, "Zn48–O107": 2.49}}, {"eV_higher": 1.18, "net_spin_moment_mu_B": 0, "new_bonds_angstrom": {"O106–Si246": 1.63, "O107–Si246": 1.61, "O127–Si246": 1.61, "O202–Si246": 1.69, "O202–H247": 1.01}, "broken_bonds_angstrom": {"Ga17–O202": 2.6, "Zn48–O107": 2.54, "Zn58–O113": 3.14}}]}}, "run_times": ["r²SCAN relaxation in our DFT code, 52 runs (245 to 246 atoms): 64 to 500 s each on 16 vCPUs (AMD EPYC, Intel Xeon).", "search of the defect's forms with the learned potential PET-MAD, 6 runs (245 to 246 atoms): 200 to 530 s each on 16 vCPUs (AMD EPYC, Intel Xeon).", "r²SCAN single point with a search for lower states in our DFT code, 5 runs (245 to 246 atoms): 119 to 244 s each on 16 vCPUs (AMD EPYC).", "r²SCAN rough single points on the proposed forms in our DFT code, 12 runs (245 to 246 atoms): 63 to 280 s each on 16 vCPUs (AMD EPYC, Intel Xeon).", "relaxations with a learned potential, and not DFT, 9 runs (245 to 246 atoms): 5 to 15 s each on one shared H100.", "HSE06 relaxation in our DFT code (245 atoms): 499 s on 16 vCPUs (AMD EPYC).", "HSE06 single point with a search for lower states in our DFT code, 5 runs (245 to 246 atoms): 36 to 42 s each on one H200.", "HSE06 relaxation in our DFT code, 8 runs (245 to 246 atoms): 17 to 92 s each on one H200.", "HISS single point with a search for lower states in our DFT code, 3 runs (245 to 246 atoms): 61 to 80 s each on one H200.", "TASK single point with a search for lower states in our DFT code, 2 runs (245 atoms): 170 to 234 s each on 16 vCPUs (AMD EPYC).", "r²SCAN displacements of hydrogen in our DFT code (246 atoms): 854 s on 16 vCPUs (Intel Xeon)."]}